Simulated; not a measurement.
{"formula": "VO2", "space_group": "P2_1/c", "property": "infrared spectrum", "method": {"name": "PBEsol+U (U = 2.4 eV on V), from the harmonic vibrations at Γ and the Born charges", "program": "dft", "known_error": "In our tests of r²SCAN on 200 measured infrared and Raman lines of 41 crystals, half of the frequencies were within 1.6% and nine in ten within 7%, soft ones worst, but no intensity was compared with a measurement; none of those tests was in PBEsol+U."}, "notes": ["By symmetry, the optical modes are 9Ag + 9Bg, seen in Raman spectra alone; and 8Au + 7Bu, seen in infrared spectra alone.", "The lines are at their harmonic, transverse frequencies, and a negative one is imaginary. Stability away from Γ wasn't calculated. Only some are described one by one, mostly the strongest. Intensities are areas, averaged over directions and for a mole of the formula as it's written. A relative one has the largest as 100, and is null where symmetry forbids the line. Brackets give the direction of the field that is absorbed. Only the main shares of the kinetic energy are given. A line with no motion named may still stretch bonds.", "The remaining notes are on the crystal's structure and ground state.", "r²SCAN+U can choose the wrong magnetic order, or give one to a crystal that really has none.", "A U can give moments to a compound with one d electron that really has none, as it does the metal SrVO₃, and VO₂, whose ions really pair."], "caution": "The crystal's structure or ground state is in some doubt; see the notes after the results.", "values": {"infrared_active_lines": 15, "strongest_line_cm-1": null, "as_calculated_for_the_unstable_structure": {"strongest_line_cm-1": null, "its_intensity_km_per_mol": null, "total_intensity_km_per_mol": 8789, "highest_polar_longitudinal_frequency_cm-1": 769, "lines": [{"frequency_cm-1": -85, "symmetry": "Au (∥ b)", "relative_intensity": 100, "raman_active": false, "kinetic_energy": "O 62%, V 38%", "motion": "stretches V–O"}, {"frequency_cm-1": -60, "symmetry": "Bu (⊥ b)", "relative_intensity": 97, "raman_active": false, "kinetic_energy": "O 62%, V 38%", "motion": "stretches V–O"}, {"frequency_cm-1": 184, "symmetry": "Bu (⊥ b)", "relative_intensity": 80, "raman_active": false, "kinetic_energy": "O 62%, V 38%", "motion": "stretches V–O"}, {"frequency_cm-1": 388, "symmetry": "Bu (⊥ b)", "relative_intensity": 5, "raman_active": false, "kinetic_energy": "V 70%, O 30%"}, {"frequency_cm-1": 391, "symmetry": "Au (∥ b)", "relative_intensity": 6, "raman_active": false, "kinetic_energy": "V 69%, O 31%"}, {"frequency_cm-1": 460, "symmetry": "Bu (⊥ b)", "relative_intensity": 27, "raman_active": false, "kinetic_energy": "O 99%", "motion": "stretches V–O"}, {"frequency_cm-1": 473, "symmetry": "Au (∥ b)", "relative_intensity": 4, "raman_active": false, "kinetic_energy": "O 89%", "motion": "stretches V–O"}, {"frequency_cm-1": 477, "symmetry": "Au (∥ b)", "relative_intensity": 31, "raman_active": false, "kinetic_energy": "O 81%, V 19%", "motion": "stretches V–O"}, {"frequency_cm-1": 495, "symmetry": "Bu (⊥ b)", "relative_intensity": 11, "raman_active": false, "kinetic_energy": "O 72%, V 28%", "motion": "stretches V–O"}, {"frequency_cm-1": 801, "symmetry": "Bg", "relative_intensity": null, "raman_active": true, "kinetic_energy": "O 99%", "motion": "stretches V–O"}], "all_absorbing_lines_cm-1": [-85, -60, 144, 184, 299, 299, 388, 391, 460, 460, 473, 477, 495, 652, 653], "their_relative_intensities": [100, 97, 0, 80, 1, 1, 5, 6, 27, 0, 4, 31, 11, 0, 1]}}, "structure": {"cell": {"a": 5.362, "b": 4.458, "c": 5.351, "beta": 111.95}, "sites": [["V", "4e", 0.2482, 0.01, 0.2363], ["O", "4e", 0.1021, 0.7019, 0.4053], ["O", "4e", 0.4018, 0.2006, 0.6085]], "relaxed_in": "r²SCAN+U (U = 1 eV on V)", "starting_structure": "a measured one from the Crystallography Open Database"}, "ground_state": {"method": "r²SCAN+U", "program": "dft", "energy_above_hull_meV_per_atom": 0, "magnetic_order": "ferromagnetic", "kind_of_order_is_decided_in_this_method": false}, "notes_on_the_results": {"notes": ["Perturbation theory here doesn't take r²SCAN+U with spin, so the crystal was relaxed again in PBEsol+U, with a U of 2.4 eV on V. These results are for that crystal, and the structure that is given is the one from which it began. The new cell is 0.8% smaller, and its gap on the k-mesh is 0.46 eV.", "The mode at 85i cm⁻¹ would give the strongest line if its frequency were real. The second strongest line, at 60i cm⁻¹, is 97% as strong as the strongest, so a small error could make them change places. No line or strength counts as a value, since the structure is unstable.", "The Born charges, as means over directions and each element's atoms, are 7.09 for V and −3.55 for O.", "An imaginary frequency means that in PBEsol+U the crystal would distort along that vibration. Moving the atoms along the vibration at 85i cm⁻¹ would lower the space group to P2_1.", "The remaining notes are on the crystal's structure and ground state.", "The magnetic order is undecided, since the lowest states are too close to rank with confidence.", "The gap depends on the order: in r²SCAN+U and on the same k-points, another state, with opposed spins and no net moment, has a gap that is 0.41 eV wider."]}, "run_times": {"this_property": ["PBEsol+U single point, 4 runs (12 atoms, spin-polarised): from 4 s (60 k-points, light settings) to 8 s (72 k-points) on 4 vCPUs (AMD EPYC), summing to 25 s.", "PBEsol+U single point (12 atoms, 480 k-points, spin-polarised): 16 s on 16 vCPUs (AMD EPYC).", "PBEsol+U search for the lowest filling of the orbitals, 2 runs (12 atoms, 24 k-points, spin-polarised, light settings): 3 to 23 s each on 4 vCPUs (AMD EPYC).", "PBEsol+U relaxation, 3 runs (12 atoms, spin-polarised): from 19 s (160 k-points, 4 steps) to 33 s (160 k-points, 10 steps) on 16 vCPUs (AMD EPYC), summing to 71 s.", "PBEsol+U single point with band energies, 3 runs (12 atoms, 350 k-points, spin-polarised): from 9 s (bands at 17 k-points) to 23 s (bands at 310 k-points) on 16 vCPUs, summing to 43 s.", "PBEsol+U DFPT Γ-point phonons, permittivity and Born charges with their ground state (12 atoms, 350 k-points, 480-point k-mesh for the field's response in a reduced basis, spin-polarised): 12 min on 16 vCPUs (AMD EPYC).", "Together these used 3.7 vCPU-hours."]}}